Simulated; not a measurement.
{"reaction": "[AgI]2 → 2 AgI", "what": "Splitting the dimer of silver monoiodide, in the gas", "about": "Each species is calculated as one uncharged molecule in vacuum, in its lowest form found, whatever its form in a real solid, liquid or vapour. Molecules are chosen to fill series, and some have never been made.", "series": ["Splitting the dimer of MI, in the gas", "Splitting the dimer of AgZ, in the gas"], "method": {"program": "The DFT code, in Gaussian basis sets, with all electrons and scalar relativity (X2C).", "structures": "Shapes, conformers and spins were searched with the learned potential OrbMol-v2. The lowest few of each spin were then relaxed in PBE0-D3(BJ), which also gave the harmonic vibrations. That used x2c-TZVPPall on C and H, and the energies' basis on other atoms.", "energies": "Single points on those structures, each with a search for lower electronic states, in x2c-TZVPPall (quadruple zeta from K on) with added diffuse functions, and with no counterpoise correction. Open shells are unrestricted, and so is a singlet where that lowers it. Each species has the spin that is lowest in ωB97M-V, which is the main method. ωB97M(2) is a double hybrid. Its second-order term can fail badly for a partly filled d shell, above all in the first row.", "CCSD(T)": "On restricted Hartree–Fock orbitals, in x2c-TZVPPall, plus MP2's change on going to x2c-QZVPPall with added diffuse functions. Hf to Hg instead have cc-pwCVTZ-PP and cc-pwCVQZ-PP, with core potentials. The valence is correlated, with any shells just under it, and the rest is frozen. It isn't extrapolated to a complete basis.", "thermal_terms": "An ideal gas at 1 bar, of rigid rotors with PBE0-D3(BJ)'s unscaled harmonic vibrations. The entropy of modes under about 100 cm⁻¹ is damped by Grimme's formula. Only one conformer counts, so entropies and free energies of floppy molecules are rough. All the methods share these terms, and the spin–orbit shift.", "charges_and_bond_orders": "Intrinsic charges and spin populations come from the DFT code's own form of intrinsic atomic orbitals, and bond orders are Wiberg–Mayer indices in similar orbitals.", "spin_orbit_coupling": "Its shift is that of self-consistent two-component PBE0, in a triple-zeta basis with spin–orbit core potentials on heavy atoms. A light degenerate radical has its first-order lowering instead, and a free F, Cl or Br atom has its hydride's shift plus that lowering (an atom's from the DFT code's built-in PBE atom)."}, "check_against_measurements": "This reaction counts as unchecked, as the check had too few cases like it. On 20 measured enthalpies of splitting dimers (halides of Li, Na, K, Al, Ga, In, Sn and Fe, and Al2Me6), ωB97M-V is off by a mean of 5 kJ/mol (3.1%), and passes the marks that were set beforehand.", "check_of_the_search": "Of 139 random reactions that were searched again, with 2.5 times the effort and other random starts, 0 of 263 species and 2 of 32 saddles came out over 4 kJ/mol lower. The largest fall in a barrier was 41 kJ/mol (13%). The reaction enthalpies moved by a mean of 0.1 kJ/mol (0.04%). That leaves out 1 whose repeat hadn't ended.", "products_less_reactants": {"enthalpy_at_298_K_kJ_per_mol": {"ωB97M-V": 191.9, "PBE0-D3(BJ)": 189.6, "r²SCAN-D4": 197.1, "ωB97M(2)": 200.7, "CCSD(T)": 193.2}, "agreement": "The 5 values agree on its sign. They span 11 kJ/mol, or 6% of ωB97M-V's.", "its_parts_kJ_per_mol": {"ωB97M-V electronic energy": 194.7, "spin–orbit shift": -0.3, "PBE0-D3(BJ) zero-point energy": -1.6, "heating to 298 K": -0.9}, "PBE0-D3(BJ)_entropy_at_298_K_J_per_mol_K": 144, "ωB97M-V_Gibbs_energy_at_1_bar_kJ_per_mol": {"298 K": 149, "500 K": 118, "700 K": 86}, "D3(BJ)_dispersion's_part_of_PBE0's_value_kJ_per_mol": 14.1}, "ceilings_on_the_rate": {"method": "A rough ceiling, as no path was searched: the equilibrium constant, times the rate at which the two products would rejoin if every collision of hard spheres 5 Å across did so, and at most kT/h. A barrier to rejoining, a change of spin or the need to line up makes the real rate lower, perhaps by powers of ten. It's the forward rate alone, in the high-pressure limit, so a small molecule at a reactor's pressure can be far slower, and a surface far faster. The rates aren't checked against measurements, and an error of 10 kJ/mol changes one 8-fold at 300 °C. The methods share their entropies, whose error can be tenfold too, and isn't in the spread.", "200 °C": {"log10_of_the_rate_per_s": {"ωB97M-V": -4.2, "PBE0-D3(BJ)": -4.0, "r²SCAN-D4": -4.8, "ωB97M(2)": -5.2, "CCSD(T)": -4.4}, "spread_across_methods_in_powers_of_ten": 1.2, "in_ωB97M-V": {"set_by": "the products' parting", "ΔH_kJ_per_mol": 190, "log10_of_the_prefactor_of_exp(−ΔH/RT)_per_s": 16.8}}, "300 °C": {"log10_of_the_rate_per_s": {"ωB97M-V": -0.5, "PBE0-D3(BJ)": -0.3, "r²SCAN-D4": -1.0, "ωB97M(2)": -1.3, "CCSD(T)": -0.6}, "spread_across_methods_in_powers_of_ten": 1.0, "in_ωB97M-V": {"set_by": "the products' parting", "ΔH_kJ_per_mol": 190, "log10_of_the_prefactor_of_exp(−ΔH/RT)_per_s": 16.8}}, "400 °C": {"log10_of_the_rate_per_s": {"ωB97M-V": 2.1, "PBE0-D3(BJ)": 2.3, "r²SCAN-D4": 1.7, "ωB97M(2)": 1.5, "CCSD(T)": 2.0}, "spread_across_methods_in_powers_of_ten": 0.9, "in_ωB97M-V": {"set_by": "the products' parting", "ΔH_kJ_per_mol": 189, "log10_of_the_prefactor_of_exp(−ΔH/RT)_per_s": 16.8}}}, "species": [{"species": "[AgI]2", "name": "silver monoiodide dimer", "formula": "Ag2I2", "spin": "singlet", "spins_tried": ["singlet", "quintet"], "starts_relaxed": {"by the learned potential": 54, "by DFT, until clearly higher": 2}, "in_PBE0-D3(BJ)": {"bonds_to_the_centre": [{"ligand": "I", "count": 2, "binds": "bridging", "distances_Å": {"Ag–I": [2.737, 2.741]}, "sum_of_those_bonds'_orders": 0.79, "ligand's_intrinsic_charge_e": -0.51}], "angles_degrees": {"I–Ag–I": [119]}, "distance_between_the_centres_Å": 2.777, "bond_order_between_the_centres": 0.06, "centre's_charge_e": {"intrinsic": 0.51, "Bader": 0.38}, "dipole_moment_D": 0.03, "highest_filled_level_eV": -7.08, "orbital_gap_eV": 4.85, "zero_point_energy_kJ_per_mol": 4.0, "entropy_at_298_K_J_per_mol_K": 385, "strongest_harmonic_infrared_bands_[cm⁻¹,km/mol]": [[167, 19]], "atoms_Å": "Ag 0.000 0.000 0.000; I 1.209 -2.225 1.048; Ag -1.523 -2.139 0.904; I -2.733 0.075 -0.158"}}, {"species": "AgI", "name": "silver monoiodide", "formula": "AgI", "spin": "singlet", "spins_tried": ["singlet", "triplet"], "starts_relaxed": {"by the learned potential": 14, "by DFT, until clearly higher": 2}, "in_PBE0-D3(BJ)": {"bonds_to_the_centre": [{"ligand": "I", "count": 1, "distances_Å": {"Ag–I": 2.561}, "bond_order": 0.81, "relaxed_force_constant_N_per_m": 139, "ligand's_intrinsic_charge_e": -0.5}], "centre's_charge_e": {"intrinsic": 0.5, "Bader": 0.39}, "dipole_moment_D": 5.06, "highest_filled_level_eV": -6.82, "orbital_gap_eV": 3.76, "zero_point_energy_kJ_per_mol": 1.2, "entropy_at_298_K_J_per_mol_K": 264, "strongest_harmonic_infrared_bands_[cm⁻¹,km/mol]": [[201, 5]], "atoms_Å": "Ag 0.000 0.000 0.000; I 0.083 0.956 2.374"}}], "notes_on_the_results": {"remarks": ["The dimer is bridged by 2 I."]}, "run_times": ["search over shapes, conformers and spins, with the learned potential OrbMol-v2, 2 runs (2 to 4 atoms): 9 to 26 s each on 4 vCPUs (AMD EPYC, Intel Xeon).", "PBE0-D3(BJ) relaxations and vibrations, in the DFT code (4 atoms): 292 s on 16 vCPUs (AMD EPYC).", "single points in four functionals, with PBE0's charges and bond orders, in the DFT code, 2 runs (2 to 4 atoms): 118 to 242 s each on 4 vCPUs (AMD EPYC).", "PBE0-D3(BJ) relaxations and vibrations, in the DFT code (2 atoms): 122 s on 4 vCPUs (AMD EPYC).", "PBE0 single points without and with spin–orbit coupling, in the DFT code, 2 runs (2 to 4 atoms): 8 to 16 s each on 4 vCPUs (AMD EPYC).", "CCSD(T) in a triple-zeta basis, and MP2 in a quadruple-zeta one, in the DFT code (4 atoms): 95 s on 16 vCPUs (AMD EPYC).", "CCSD(T) in a triple-zeta basis, and MP2 in a quadruple-zeta one, in the DFT code (2 atoms): 7 s on 8 vCPUs (AMD EPYC)."]}